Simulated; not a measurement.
{"formula": "RuZnGe4", "space_group": "I4/mcm", "property": "plasma frequency and Fermi velocity", "method": {"name": "r²SCAN", "program": "The DFT code and BoltzTraP2 26.3.1", "known_error": "In our tests on 28 metals, its plasma frequencies missed the measured ones by 13% in the median and were mostly too high, most of all in the magnets Fe and FeSn, at 1.7 and 2.6 times the measured."}, "notes": ["BoltzTraP2 interpolated the bands from 1724 irreducible k-points. The sums over the Fermi surface are at 300 K, without spin–orbit coupling. The plasma frequency is Drude's, unscreened. All electrons are taken to have one mean free path λ, which isn't calculated. Correlations that make electrons heavier are left out."], "structure": {"cell": {"a": 6.2, "c": 10.139}, "sites": [["Ru", "4a", 0, 0, 0.25], ["Zn", "4c", 0, 0, 0], ["Ge", "16l", 0.1465, 0.6465, 0.1373]], "relaxed_in": "r²SCAN", "starting_structure": "a calculated one from the Alexandria database"}, "values": {"plasma_frequency_eV": 2.81, "rms_fermi_velocity_1e5_m_per_s": 6.61, "resistivity_times_mean_free_path_1e-16_ohm_m2": 45.4, "lowest_plasma_frequency_eV": 1.68, "highest_plasma_frequency_eV": 4.25, "resistivity_times_mean_free_path_along_best_axis_1e-16_ohm_m2": 21.5, "resistivity_times_mean_free_path_along_worst_axis_1e-16_ohm_m2": 102}, "ground_state": {"method": "r²SCAN", "program": "dft", "energy_above_hull_meV_per_atom": 92, "magnetic_order": "none"}, "notes_on_the_results": {"notes": ["The plasma frequency is 1.68 eV in the ab plane and 4.25 along c, with a root mean square of 2.81. On their own k-mesh, these sums have 0.11 states per eV and atom at the Fermi level.", "The resistivity times λ is 102 × 10⁻¹⁶ Ω m² in the ab plane and 21.5 along c, with a harmonic mean of 45.4."]}, "run_times": {"this_property": ["r²SCAN single point with band energies (12 atoms, 245 k-points, bands at 50 k-points): 30 s on 4 vCPUs (Intel Xeon).", "r²SCAN single point with band energies, 8 runs (12 atoms, 245 k-points): from 7 s (bands at 105 k-points) to 46 s (bands at 1,724 k-points) on 16 vCPUs, summing to 2.8 min.", "BoltzTraP2, band interpolation and Boltzmann transport, 5 runs (12 atoms, 5 bands): from 9 s (50 irreducible k-points) to 30 s (1,724 irreducible k-points) on 4 vCPUs (AMD EPYC), summing to 71 s.", "Together these used 51 vCPU-minutes."]}}